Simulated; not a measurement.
{"formula": "SrCa2Ti2O7", "space_group": "I4/mmm", "property": "electronic permittivity and Born charges", "method": {"name": "HSE06 perturbation theory, with the ions held, on the structure from r²SCAN", "program": "dft", "known_error": "In our tests of HSE06 on 19 crystals without moments, the electronic permittivity was typically 2% from the measured one, and at worst 35% too low."}, "notes": ["The indices and the reflectance, at normal incidence, hold well below the gap and above the vibrations, and the polarisability is by Clausius and Mossotti's relation. A single permittivity is a mean over directions, and the single index and the reflectance follow from the mean electronic permittivity. The principal indices are listed lowest first, and the birefringence is their spread.", "Tensors have x along a and y in the plane of a and b, and a Born tensor is that of the atom at its site's listed position, with a row for each direction of the field. An element's sites are numbered in the structure's order.", "The structure's stability wasn't tested in HSE06.", "The remaining notes are on the crystal's structure and ground state.", "The gap in r²SCAN is typically 20 to 30% too narrow, by our tests."], "structure": {"cell": {"a": 3.869, "c": 19.597}, "sites": [["Sr", "2a", 0, 0, 0], ["Ca", "4e", 0, 0, 0.1854], ["Ti", "4e", 0, 0, 0.3975], ["O", "2b", 0, 0, 0.5], ["O", "4e", 0, 0, 0.2998], ["O", "8g", 0, 0.5, 0.1013]], "relaxed_in": "r²SCAN", "starting_structure": "a calculated one, made by putting other elements into a structure from the Materials Project or the Crystallography Open Database and relaxing it with the learned potential PET-OMat"}, "values": {"electronic_permittivity": 4.51, "refractive_index": 2.12, "principal_refractive_indices": [2.119, 2.126, 2.126], "birefringence": 0.007, "reflectance_below_the_gap": 0.129, "electronic_polarisability_Å3_per_formula_unit": 18.9, "electronic_permittivity_tensor": [[4.52, 0, 0], [0, 4.52, 0], [0, 0, 4.49]], "born_charges_e": [{"site": "Sr", "mean": 2.48, "tensor": [[2.57, 0, 0], [0, 2.57, 0], [0, 0, 2.31]]}, {"site": "Ca", "mean": 2.48, "tensor": [[2.3, 0, 0], [0, 2.3, 0], [0, 0, 2.85]]}, {"site": "Ti", "mean": 6.35, "tensor": [[6.6, 0, 0], [0, 6.6, 0], [0, 0, 5.87]]}, {"site": "O1", "mean": -2.9, "tensor": [[-2.01, 0, 0], [0, -2.01, 0], [0, 0, -4.68]]}, {"site": "O2", "mean": -2.66, "tensor": [[-1.9, 0, 0], [0, -1.9, 0], [0, 0, -4.18]]}, {"site": "O3", "mean": -2.98, "tensor": [[-5.31, 0, 0], [0, -1.96, 0], [0, 0, -1.68]]}]}, "ground_state": {"method": "r²SCAN", "program": "dft", "energy_above_hull_meV_per_atom": 21, "magnetic_order": "none"}, "run_times": {"this_property": ["HSE06 single point (12 atoms, 49 k-points): 10 s on 16 vCPUs (AMD EPYC).", "HSE06 DFPT permittivity and Born charges with their ground state (12 atoms, 49 k-points, further k-points of its own for the field's response): 46 s on 16 vCPUs (AMD EPYC).", "Together these used 15 vCPU-minutes."]}}